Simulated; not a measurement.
{"formula": "CaTi(BO3)2", "space_group": "R-3", "property": "Seebeck coefficient against doping and temperature", "of": {"carriers": "electrons"}, "method": {"name": "Boltzmann equation at a constant relaxation time, on r²SCAN's bands with spin–orbit coupling", "program": "The DFT code and BoltzTraP2 26.3.1", "known_error": "In our only tests with gaps over 1 eV in r²SCAN, on three oxides and TiCoSb, whose gaps reach 2.2 eV, it fell short of all 14 measured coefficients, typically by a third."}, "notes": ["BoltzTraP2 interpolated the bands from 147 k-points that symmetry leaves distinct, and misses further points near the edges by about 2 meV.", "Each mass is that of one parabolic band with as many electrons and the same conductivity or Seebeck coefficient.", "The values without an axis are for grains of all orientations side by side.", "While one sign of carrier conducts, the coefficient depends on how the relaxation time changes with energy, and not on its length. The second set of values has scattering in proportion to the density of states, which in doped crystals missed measurements by more, nearly always falling short, and sometimes had the wrong sign.", "Doping only moves the Fermi level in the static crystal's bands, which is crude at 10²¹ per cm³. Phonon drag and polarons are left out, and whether the crystal can be so doped or so heated isn't calculated.", "The remaining notes are on the crystal's structure and ground state.", "In a wide-gap oxide of Ti, V, Nb, Ta, Mo or W, the gap in r²SCAN is typically 0 to 15% below the measured edge of absorption, by our tests."], "caution": "Some of these results are doubtful; see the notes after them.", "values": {"net_doping_per_cm3": [1e+18, 1e+19, 1e+20, 1e+21], "seebeck_coefficient_microvolt_per_K": {"300 K": [-812, -614, -416, -224], "600 K": [-884, -686, -487, -289], "900 K": [-915, -716, -518, -319]}, "seebeck_coefficient_with_scattering_by_density_of_states_microvolt_per_K": {"300 K": [-727, -529, -331, -144], "600 K": [-845, -646, -448, -254], "900 K": [-905, -707, -508, -312]}, "seebeck_coefficient_by_axis_microvolt_per_K": {"a": {"300 K": [-815, -617, -419, -226], "600 K": [-884, -686, -488, -290], "900 K": [-914, -716, -517, -319]}, "c": {"300 K": [-790, -592, -395, -207], "600 K": [-881, -683, -484, -288], "900 K": [-917, -718, -520, -322]}}, "conductivity_over_relaxation_time_1e18_per_ohm_m_s": {"300 K": [0.0037, 0.037, 0.37, 3.4], "600 K": [0.0018, 0.018, 0.18, 1.7], "900 K": [0.0012, 0.012, 0.12, 1.2]}, "conductivity_over_relaxation_time_by_axis_1e18_per_ohm_m_s": {"a": {"300 K": [0.0049, 0.049, 0.48, 4.4], "600 K": [0.0024, 0.024, 0.24, 2.3], "900 K": [0.0016, 0.016, 0.16, 1.5]}, "c": {"300 K": [0.0014, 0.014, 0.14, 1.2], "600 K": [0.00063, 0.0063, 0.063, 0.6], "900 K": [0.00042, 0.0042, 0.042, 0.41]}}, "fermi_level_above_the_conduction_band_bottom_eV": {"300 K": [-0.19, -0.13, -0.07, 0.0], "600 K": [-0.44, -0.32, -0.21, -0.08], "900 K": [-0.71, -0.54, -0.36, -0.17]}, "conductivity_mass_in_electron_masses": {"300 K": [7.5, 7.5, 7.6, 8.4], "600 K": [16, 16, 16, 16], "900 K": [23, 23, 23, 24]}, "seebeck_mass_in_electron_masses": {"300 K": [12, 12, 12, 12], "600 K": [10, 10, 10, 10], "900 K": [8.7, 8.7, 8.7, 8.5]}, "highest_power_factor_over_relaxation_time_1e10_W_per_m_K2_s": {"300 K": 17, "600 K": 14, "900 K": 12}, "doping_at_that_power_factor_per_cm3": {"300 K": 1e+21, "600 K": 1e+21, "900 K": 1e+21}, "seebeck_coefficient_at_that_power_factor_microvolt_per_K": {"300 K": -224, "600 K": -289, "900 K": -319}, "gap_of_these_bands_eV": 3.56}, "structure": {"cell": {"a": 4.816, "c": 15.602}, "sites": [["Ca", "3a", 0, 0, 0], ["Ti", "3b", 0, 0, 0.5], ["B", "6c", 0, 0, 0.2385], ["O", "18f", 0.0273, 0.4082, 0.9071]], "relaxed_in": "r²SCAN", "starting_structure": "a calculated one, made by putting other elements into a structure from the Materials Project or the Crystallography Open Database and relaxing it with the learned potential PET-OMat"}, "ground_state": {"method": "r²SCAN", "program": "dft", "energy_above_hull_meV_per_atom": 7, "magnetic_order": "none"}, "notes_on_the_results": {"notes": ["The electrons are so heavy that they may hop rather than move in bands, which the calculation assumes.", "The bands have a gap of 3.56 eV, against a gap of 3.56 eV without spin–orbit coupling.", "Within 0.3 eV of their bottom, the conduction bands have minima at the zone-boundary point k = (0, 0.5, 1) (3 valleys), at Γ (one valley, 0.01 eV higher), at Γ (one valley, 0.06 eV higher) and at Γ (one valley, 0.08 eV higher). Here k is in the reciprocal axes of the conventional cell. Valleys with a barrier of under 15 meV between them count as one.", "The highest power factor is sought among the dopings of 10¹⁷ to 10²¹ per cm³ that give the coefficient the carriers' own sign, and leave the Fermi level within 0.5 eV of the gap. At 300, 600 and 900 K it is still rising at one of those limits."]}, "run_times": {"this_property": ["r²SCAN+SOC single point with band energies, 2 runs (10 atoms, 98 k-points): 10 s (bands at 74 k-points) and 12 s (bands at 101 k-points) on 16 vCPUs (AMD EPYC).", "BoltzTraP2, band interpolation and Boltzmann transport (10 atoms, 11 bands, 147 irreducible k-points): 6 s on 4 vCPUs (Intel Xeon).", "BoltzTraP2, band interpolation and search for valleys (10 atoms, 11 bands, 147 irreducible k-points): 3 s on 4 vCPUs (Intel Xeon).", "Together these used 6.5 vCPU-minutes."]}}